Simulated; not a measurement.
{"formula": "CaB6", "space_group": "Pm-3m", "property": "the elastic constants, and the bulk, shear and Young's moduli", "method": {"name": "small strains, starting from the crystal as relaxed in SCAN", "program": "VASP 6.6.1", "run_in": "SCAN", "as_run": ["VASP strained the relaxed crystal, in SCAN."], "in_general": "The cell is strained slightly along each independent direction, its atoms are relaxed, and the elastic constants are read from the stresses, in the ground state's own method and magnetic order. The moduli are Hill's means for a dense polycrystal at 0 K. They say how a perfect crystal gives at first, and nothing of when it yields or breaks. Our DFT code, VASP or ABINIT gives the forces and stresses, and our own scripts fit the constants to them. Outside our DFT code they also relax the atoms, and they correct VASP's stress for its cutoff."}, "notes": ["VASP strained the relaxed crystal, in SCAN."], "caution": "Some of these results are doubtful; see the notes after them.", "structure": {"cell": {"a": 4.127}, "sites": [["Ca", "1a", 0, 0, 0], ["B", "6f", 0.2016, 0.5, 0.5]], "relaxed_in": "SCAN", "starting_structure": "a measured one from the Crystallography Open Database"}, "values": {"bulk_modulus_in_GPa": 157, "shear_modulus_in_GPa": 94, "Young's_modulus_in_GPa": 235}, "notes_on_the_results": {"notes": ["Elastic constants in GPa (atoms relaxed under strains of about 2%): C₁₁ = 462, C₁₂ = 4.6, C₄₄ = 46.6.", "A polycrystal, by Hill's mean: bulk modulus 157 GPa, shear modulus 93.9 GPa, Young's modulus 235 GPa, Poisson's ratio 0.25. The crystal is so anisotropic that the mean is only a rough guide, since Reuss's and Voigt's bounds put the shear modulus between 68.4 and 119 GPa."]}, "run_times": {"this_calculation": ["The learned potential PET-OMat, finite-difference Hessian to precondition DFT's relaxation, 2 runs (7 atoms): 9 to 10 s each on 4 vCPUs (AMD EPYC).", "VASP, SCAN relaxation in a fixed cell for the elastic constants, 2 runs (7 atoms, 16×16×16 k-mesh, 3 steps): 3.0 to 3.4 min each on 16 vCPUs (AMD EPYC).", "Together these used 1.7 vCPU-hours."]}}